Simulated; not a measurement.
{"formula": "Sb2TeSe2", "space_group": "R3m", "property": "point defect", "of": {"defect": "interstitial H"}, "method": {"name": "r²SCAN+rVV10 supercell at one k-point, searched from several starting structures in PBEsol, corrected for its size, and set against HSE06's band edges", "program": "VASP 6.6.1, with our DFT code for the band edges and the permittivity, and pydefect 0.10.1 for the correction", "known_error": "Hydrogen's levels were 0.07 eV from measured ones on average in eight semiconductors; formation energies were 0.5 eV off for Schottky and Frenkel pairs, nearly all in halides, and a like calculation of neutral oxygen vacancies was 0.8 eV off."}, "notes": ["Charges from +1 to −1 were calculated, in a supercell of 50 atoms whose images lie 10.9 Å apart. There, at one mean-value k-point, away from Γ, VASP relaxed 14 defect structures with PBEsol, and then, with r²SCAN+rVV10, the best at each charge that the defect held. A relaxation stops, often at its first step in the second functional, once it is predicted to gain under 4 meV more in the first or 8 meV in the second, and that gain is counted. One that runs out of steps may have up to 50 meV left. The size correction (after Kumagai and Oba) uses a static permittivity of 21 to 189 by axis.", "H₂ is taken as no richer than at 1000 K and 1 bar, and all else is at 0 K.", "Only its likeliest places were calculated, so a lower one may have been missed. Only the nearest neighbours are listed, so longer bonds may be left out.", "The remaining notes are on the crystal's structure and ground state.", "The ground state's two gaps alone don't show whether spin–orbit coupling has inverted the bands.", "Without spin–orbit coupling, a narrow gap in r²SCAN+rVV10 of a compound of Sb, Te, Hg or Tl can be too wide as well as too narrow.", "With spin–orbit coupling a gap in r²SCAN+rVV10 is usually too narrow, unless the bands are inverted, so it needn't be nearer the real one than the gap without."], "caution": "The crystal's structure or ground state is in some doubt; see the notes after the results.", "values": {"host_band_gap_eV": 0.64, "stable_charges": [1, -1], "transition_levels": [{"charges": "+1/-1", "above_valence_band_eV": 0.32, "below_conduction_band_eV": 0.33}], "formation_energy_with_fermi_level_at_valence_band_top_eV": {"+1": 1.03, "-1": 1.66}, "formation_energy_with_fermi_level_in_mid_gap_eV": 1.34, "growth_for_these_energies": {"favours_the_defect": "most", "chemical_potentials_from_elements_at_0_K_eV": {"H": -0.71}, "in_equilibrium_with": ["H₂ gas at 1000 K and 1 bar"]}}, "structure": {"cell": {"a": 4.116, "c": 29.679}, "sites": [["Sb", "3a", 0, 0, 0], ["Sb", "3a", 0, 0, 0.2097], ["Te", "3a", 0, 0, 0.3928], ["Se", "3a", 0, 0, 0.6041], ["Se", "3a", 0, 0, 0.8258]], "relaxed_in": "r²SCAN+rVV10", "starting_structure": "a calculated one from the Materials Project"}, "ground_state": {"method": "r²SCAN+rVV10", "program": "our DFT code", "energy_above_hull_meV_per_atom": 9, "magnetic_order": "none"}, "notes_on_the_results": {"notes": ["Aligned by the mean electrostatic potential, HSE06's valence-band top lies 0.07 eV below r²SCAN+rVV10's, and its conduction-band bottom 0.03 eV above r²SCAN+rVV10's, whose gap is 0.54 eV with the supercell's settings. These values leave out spin–orbit coupling, which narrows the ground state's gap by 0.33 eV. Unless it is said below, a deep level stays put while those edges move, so its depth changes by that edge's shift.", "The level (+1/−1) takes more than one electron at once (negative U), and there the charge 0 lies 0.32 eV higher by a hydrogen-like estimate.", "At a charge of +1, it has 1 Se at 1.53 Å. At a charge of −1, it has 1 Sb at 1.75 Å, and one Sb atom has moved 1.0 Å towards it.", "The remaining notes are on the crystal's structure and ground state.", "Learned potentials relaxed some other structures of this formula and put them higher, and DFT didn't calculate them, so one may still be lower."]}, "run_times": {"this_property": ["Our DFT code, r²SCAN single point, 2 runs (5 atoms): 7 s (100 k-points) and 10 s (338 k-points) on 4 vCPUs (AMD EPYC).", "Our DFT code, r²SCAN single point with band energies, 4 runs (5 atoms): from 7 s (144 k-points, bands at 4 k-points) to 17 s (200 k-points, bands at 104 k-points) on 4 vCPUs (AMD EPYC), summing to 45 s.", "Our DFT code, HSE06 single point with band energies (5 atoms, 121 k-points, bands at 8 k-points): 1.9 min on 16 vCPUs (AMD EPYC).", "Our DFT code, r²SCAN DFPT Γ-point phonons, permittivity and Born charges with their ground state (5 atoms, 338 k-points, 3,267-point k-mesh for the density and further k-points of its own for the field's response): 74 s on 16 vCPUs (AMD EPYC).", "pydefect, finite-size charge corrections, 14 runs: 2 to 5 s each on 4 vCPUs, summing to 57 s.", "Its runs, timed or not, include those on the perfect crystal, and any on an element, but not those behind its hull of competing phases."]}}